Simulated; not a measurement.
{"formula": "PtGa2", "space_group": "Fm-3m", "property": "surface energy and work function", "of": {"face": "(1 1 0)", "termination": "half a plane of PtGa2, with PtGa2 at 2.10 Å beneath it as cut"}, "method": {"name": "r²SCAN on a slab", "program": "dft", "known_error": "In our r²SCAN tests, work functions were 0.2 eV too low on average and up to 0.7 (37 faces of 16 crystals), and five elements' mean surface energies within 21% of measurement; compounds' are untested."}, "notes": ["The surface stress is rough: in our test on one face of a metal, it went from 0.8 to 1.9 N/m with the mesh and the thickness.", "The cut leaves half of one plane on each side, and a face that ends in a whole plane can have very different values.", "The cut breaks 20.1 Ga–Ga (2.97 Å) and 16.1 Pt–Ga (2.57 Å) bonds per nm², for the two new faces together.", "The slab is bare and stoichiometric. A learned potential (PET-OMat) chose its cut and starting positions, from which r²SCAN relaxed it. A reconstruction may have been missed, and no other thickness was tried.", "The values leave out spin–orbit coupling."], "values": {"surface_energy_J_per_m2": 1.15, "work_function_eV": 4.53, "tensile_surface_stress_averaged_over_directions_N_per_m": 0.6, "outer_atoms_move_out_from_slab_middle_A": {"Pt": -0.13, "Ga": -0.12}}, "structure": {"cell": {"a": 5.935}, "sites": [["Pt", "4a", 0, 0, 0], ["Ga", "8c", 0.25, 0.25, 0.25]], "relaxed_in": "r²SCAN", "starting_structure": "a measured one from the Crystallography Open Database", "slab": {"atoms": 42, "thickness_A": 14.7, "surface_cell": {"a": 4.2, "b": 11.87, "gamma": 90.0}}}, "ground_state": {"method": "r²SCAN", "program": "dft", "energy_above_hull_meV_per_atom": 0, "magnetic_order": "none"}, "notes_on_the_results": {"notes": ["Another cut of this face gives 1.13 J/m²."]}, "run_times": {"this_property": ["The learned potential PET-OMat, first guess at the structure, which DFT may not use (3 atoms): 11 s on 4 vCPUs (Intel Xeon).", "The learned potential PET-OMat, screening and relaxations of candidate slabs, 3 runs (at most 112 atoms): from 26 s (1 face) to 95 s (7 faces) on 16 vCPUs, summing to 2.5 min.", "r²SCAN relaxation in a fixed cell (15 atoms, 81 k-points, cell with vacuum, 5 steps): 14 s on 4 vCPUs (Intel Xeon 6975P-C).", "r²SCAN relaxation in a fixed cell, 5 runs (cell with vacuum): from 21 s (21 atoms, 63 k-points, 4 steps) to 85 s (42 atoms, 36 k-points, 6 steps) on 16 vCPUs (AMD EPYC), summing to 3.7 min.", "r²SCAN single point, 5 runs: from 12 s (15 atoms, 169 k-points, cell with vacuum) to 74 s (6 atoms, 2,002 k-points) on 4 vCPUs, summing to 3.4 min.", "r²SCAN single point, 6 runs: from 25 s (21 atoms, 130 k-points, cell with vacuum) to 64 s (42 atoms, 65 k-points, cell with vacuum) on 16 vCPUs (AMD EPYC), summing to 4.5 min.", "Together these used 3.1 vCPU-hours.", "These runs were for 6 cuts of its faces together."]}}